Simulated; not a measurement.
{"formula": "Y2VIr3", "space_group": "R-3m", "property": "electron–phonon coupling and superconductivity", "method": {"name": "Harmonic phonons and their coupling to the electrons by linear response in PBEsol, with spin–orbit coupling, and then the isotropic Eliashberg equations, with an assumed μ* of 0.13, the conventional value (arXiv:cond-mat/9604124), which we take at the phonons' root mean square energy", "program": "dft", "known_error": "In our tests on 11 heavy superconductors it gave 0.4 to 3.4 times the measured transition temperatures, and typically 0.8 times."}, "notes": ["The mesh of phonons stands for a supercell 12 Å wide. The electrons' smearing of 0.4 eV, with which the phonons were calculated, can hide a weak charge-density wave. For the sums over the Fermi surface, the phonons and their coupling were interpolated onto a much denser mesh.", "A transition temperature of zero means that none was found down to 0.1 K.", "Our own script gets the gap at 0 K, which is Δ and not 2Δ, from the isotropic transition by Mitrović's fit, the coherence length from that gap, and the penetration depth from λ and the plasma energy, as means over directions for a crystal without defects.", "It's in PBEsol since we don't run r²SCAN's linear response with spin–orbit coupling."], "caution": "Some of these results are doubtful; see the notes after them.", "structure": {"cell": {"a": 5.555, "c": 11.942}, "sites": [["Y", "6c", 0, 0, 0.373], ["V", "3a", 0, 0, 0], ["Ir", "9d", 0.5, 0, 0.5]], "relaxed_in": "r²SCAN", "starting_structure": "a guess, made by putting other elements into another crystal's structure, and relaxing or resizing it with learned potentials"}, "values": {"electron_phonon_coupling_lambda": 0.36, "lambda_by_the_element_that_moves": {"Y": 0.1, "V": 0.08, "Ir": 0.17}, "three_lowest_branches_share_of_lambda_percent": 17, "most_strongly_coupled_share_of_the_zone_that_gives_half_of_lambda_percent": 47, "superconducting_temperature_K": 0.12, "superconducting_temperature_at_other_mu_star_K": {"0.10": 0.37, "0.16": 0}, "superconducting_temperature_anisotropic_K": 0.14, "superconducting_temperature_by_mcmillans_formula_K": 0.13, "superconducting_temperature_by_allen_and_dynes_formula_K": 0.13, "superconducting_gap_meV": 0.018, "london_penetration_depth_nm": 56, "coherence_length_nm": 3600, "sommerfeld_coefficient_with_phonon_enhancement_mJ_per_K2_per_mol_of_formula_units": 13, "states_of_both_spins_at_fermi_level_per_eV_per_atom": 0.66, "plasma_energy_eV": 4.1, "root_mean_square_fermi_speed_1e6_m_per_s": 0.41, "coupling_weighted_logarithmic_mean_phonon_energy_meV": 18, "coupling_weighted_root_mean_square_phonon_energy_meV": 21, "lambda_times_mean_square_phonon_energy_meV2": 150, "phonon_energy_below_which_half_of_lambda_lies_meV": 18, "highest_phonon_energy_meV": 35}, "ground_state": {"method": "r²SCAN", "program": "dft", "energy_above_hull_meV_per_atom": 0, "magnetic_order": "none"}, "notes_on_the_results": {"notes": ["The values aren't for the structure given, but for the one to which it relaxes again in PBEsol without spin–orbit coupling, where its volume is 2.2% smaller.", "The density of states is averaged over much less than 0.1 eV, and a mean over that range differs from it.", "The anisotropic transition temperature is from equations that let the gap vary over the Fermi surface, and follow the density of states away from the Fermi level. At a quarter of that temperature, the middle 90% of the states at the Fermi level have gaps of 0.015 to 0.025 meV, a spread of 48% of their mean. With a transition under 1 K, that spread is unsure, and isn't among the values.", "With an eighth of the points on the mesh for the Fermi surface, λ comes out within 1%, and the transition within 0.1 K. The full mesh's density of states is within 3% of the converged one. The phonons' own mesh wasn't refined. At q = (0, 0, 1.5) and q = (0.5, 0, 0.5) in the reciprocal axes of the cell that is given, where a distortion would double the primitive cell, the phonons are merely interpolated, so an instability there could be missed."]}, "run_times": {"this_property": ["PBEsol single point, 2 runs (6 atoms): 4 s (80 k-points) and 16 s (10×10×10 k-mesh) on 4 vCPUs (Intel Xeon).", "PBEsol relaxation (6 atoms, 500 k-points, 6 steps): 20 s on 4 vCPUs (Intel Xeon).", "PBEsol+SOC DFPT electron–phonon coupling with its ground state, Boltzmann resistivity and Eliashberg equations (6 atoms, 432 k-points, 16-point q-mesh, 8,192-point fine k- and q-mesh): 96 min on 60 vCPUs (Intel Xeon).", "Together these used 96 vCPU-hours."]}}